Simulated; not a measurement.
{"step": "Mo(cyclo[CCHCHCHCH])* → Mo* + cyclo[CCHCHCHCH]*", "face": "β-Mo₂N(001)", "about": "Part of a network of reactions for the thermal atomic layer deposition of Mo2N on itself. The slab was cut from the crystal at rev-vdW-DF2's lattice (a = 4.244, c = 7.987 Å), and is 10.3 Å thick, with its lowest 67% of atoms held and Mo and N outermost. In rev-vdW-DF2 it had the lowest surface energy of 12 endings with the film's own formula, of 8 low-index faces that aren't polar, each in its smallest cell. In rev-vdW-DF2's tests of this slab with Cl, CO and an adatom, a finer k-mesh than the energies' moved an energy of adsorption by up to 0.03 eV (1.3%), a wider cell (where the site was the same) by 0.01 eV (0.4%), and more held layers by 0.01 eV (0.6%), where the percentages are of those energies' mean size. In rev-vdW-DF2 3.5% of the bulk crystal's phonon modes are imaginary, down to 125i cm⁻¹, so it may distort, though this slab didn't. By that functional's static energies this ending would take up more N wherever the film is stable, so a lone fragment here binds to a face that would probably be partly covered. Vibrations are taken on a rigid slab, so by the reduced mass the stretch of a bond to one of its N, other than H's, can be a quarter or more too low. The film is taken to be this form of the crystal, though it may grow in another, or be amorphous.", "method": "Plane-wave PAW DFT in our DFT code. rev-vdW-DF2 made the structures and vibrations, from starts that learned potentials proposed, and r²SCAN+rVV10, optB88-vdW and RPBE are single points on those structures. optB88-vdW is close kin to rev-vdW-DF2, so their agreement shows little, and RPBE has no dispersion, so it binds large fragments too weakly. A star marks what is adsorbed. Each fragment is alone in its cell on a clean face, where a film that grows is crowded and rough. Energies are electronic, with no zero-point energy unless they say so. The slab is Mo72N36, with its lowest 72 atoms held, in a cell of 1.08 nm² by 27.5 Å, with a dipole correction. Its k-mesh is 2×2 shifted for structures and 3×3 shifted for energies, which are extrapolated from a Gaussian smearing of 0.2 eV. Each energy had a search for lower electronic states. rev-vdW-DF2's also tested for a magnet, and the other methods have spin only where it found one. Wavenumbers are with the slab held still, so by the reduced mass the stretch of a bond to one of its atoms is too low, by up to about half where that atom is much the lighter. Reactants and products are each at their lowest found, and apart, from runs that aren't among those timed here. Atoms count as bonded within 1.22 times the sum of their covalent radii plus 0.1 Å, and hollows of different stacking aren't told apart.", "search": "The learned potential PET-MAD began 32 scans, and refined the lowest. Another learned potential climbed from 32 copies of the lowest tops. DFT tried 2 of the lowest paths, and a lower one may exist. Moves between sites and conformers are taken to be faster than the step. One calculator jumped between all these structures, which is the likely cause of any warning on its trajectory's energy.", "known_errors": ["Against 15 barriers of small molecules on Ru, Rh, Ir and NiAl, derived from measurements (three are those of functionals that match molecular beams, one of them RPBE), the mean absolute error was 0.41 eV (46% of the mean size) in rev-vdW-DF2, 0.50 (55%) in r²SCAN+rVV10, 0.35 (39%) in optB88-vdW and 0.16 (18%) in RPBE. On average rev-vdW-DF2 put the 7 from the gas 0.56 eV (77%) too low, the 5 splittings on the surface 0.29 eV (31%) too low and the 3 recombinations 0.28 eV (22%) too high. In rev-vdW-DF2, 29 differences between them of over 0.2 eV (0.87 on average) were 58% off, and 86% had the right sign. So rev-vdW-DF2 missed our pass mark (0.2 eV and 25%, with differences under 50% off and 85% right in sign). RPBE met it. Trends between faces are barely tested. No measured case had a halogen, a precursor or a large ligand, or was on Mo or a silicide.", "In all 26 whole reactions that were checked against tabulated enthalpies (of metal halides, carbonyls and RuO₄), all four methods put the way from the gaseous precursor to the film too far uphill, by a mean 1.6 to 1.9 eV a molecule (47% to 57% of the mean size). Their spread doesn't show this error, and how it's shared among the steps is unknown.", "A random 162 steps were searched again on PET-MAD alone, about three times as hard and from another seed. In rev-vdW-DF2 its top was over 0.1 eV lower (about 14% of a typical barrier) in 24, and that much higher in 11. Only 10 of the lower ones were converged saddles that lead to the products, and those were at most 0.5 eV lower.", "As a test of the program alone, VASP made r²SCAN+rVV10 single points on the same structures for 1099 steps of smaller fragments without spin. Its barriers differed from our DFT code's by a mean 0.004 eV (0.6% of their mean size), and by at most 0.03."], "outcome": "The top is a saddle that was converged on DFT's forces, with a negative curvature along its mode. DFT relaxations from its two sides gave the structures before and after it. Those could stop at 0.05 eV/Å, so either may be a shelf and no true minimum. It's the highest point of a path of several stages, not all of which DFT followed. The reactants are still whole on both sides of this saddle, so it only changes how they're bound. A further search went on from there towards the products, and its top lies 0.56 eV lower in rev-vdW-DF2.", "top_above_the_reactants_eV": {"rev-vdW-DF2": 1.57, "r²SCAN+rVV10": 1.66, "optB88-vdW": 1.44, "RPBE": 1.42, "range": "0.24 eV, 16% of their mean size (0.22 eV without RPBE)"}, "reaction_energy_eV": {"rev-vdW-DF2": 0.6, "r²SCAN+rVV10": 0.79, "optB88-vdW": 0.58, "RPBE": 1.02, "range": "0.44 eV, 59% of their mean size (0.21 eV without RPBE)", "signs": "agree"}, "rates": {"about": "By transition-state theory, at kT/h over the highest in free energy of the top and the two sides, with no tunnelling, diffusion or count of equivalent paths. Where two fragments meet, a constant is per site, and is to be multiplied by both coverages. The adsorbate's atoms vibrate harmonically on a rigid slab, with imaginary modes and those under 50 cm⁻¹ raised to that, which understates the entropy of what is loosely bound.", "°C": [200, 300, 400], "forward": {"rev-vdW-DF2_zero_point_change_to_the_top_eV": -0.06, "rev-vdW-DF2_prefactor_over_the_top_at_300_°C_per_s": "3.2e+13", "log10_rate_constant_per_s": {"rev-vdW-DF2": [-2.6, 0.3, 2.3], "r²SCAN+rVV10": [-3.6, -0.6, 1.6], "optB88-vdW": [-1.3, 1.3, 3.2], "RPBE": [-1.1, 1.5, 3.4], "range": [2.5, 2.1, 1.8], "range_without_RPBE": [2.3, 1.9, 1.6]}}, "backward": {"rev-vdW-DF2_zero_point_change_to_the_top_eV": 0.02, "rev-vdW-DF2_prefactor_over_the_top_at_300_°C_per_s": "1.7e+13", "log10_rate_constant_per_s": {"rev-vdW-DF2": [2.7, 4.6, 5.9], "r²SCAN+rVV10": [3.7, 5.4, 6.6], "optB88-vdW": [3.8, 5.5, 6.6], "RPBE": [8.7, 9.5, 10.1], "range": [6.0, 4.9, 4.2], "range_without_RPBE": [1.1, 0.9, 0.7]}}}, "in_rev-vdW-DF2": {"apart": {"Mo(cyclo[CCHCHCHCH])*": "Mo to 5 Mo; C to 1 Mo", "Mo*": "Mo to 5 Mo", "cyclo[CCHCHCHCH]*": "C to 2 Mo (×2); C to 1 Mo (×2); H to 1 Mo"}, "along_the_path": {"before": {"eV_against_the_top_on_the_structures_mesh": -1.57, "parting_Mo1–C2_Å": 2.2, "bonded": "Mo to 5 Mo; C to 1 Mo"}, "top": {"eV_against_the_top_on_the_structures_mesh": 0.0, "parting_Mo1–C2_Å": 2.12, "bonded": "Mo to 4 Mo; C to 1 Mo"}, "after": {"eV_against_the_top_on_the_structures_mesh": -0.77, "parting_Mo1–C2_Å": 2.15, "bonded": "Mo to 4 Mo; C to 1 Mo (×4); C to 2 Mo"}}, "at_the_top": {"bonds_to_the_slab_Å": {"Mo1–Mo(s)": [2.48, 2.67, 2.7, 2.72], "C2–Mo(s)": [2.18]}, "own_bonds_Å": {"Mo1–C2": 2.12, "Mo1–C3": 2.66, "C2–C3": 1.46, "C3–C5": 1.4, "C5–C7": 1.42, "C2–C9": 1.46, "C7–C9": 1.39}, "bader_charge_e": -0.42, "bader_charges_e": {"Mo1": 0.35, "C2": -0.49, "C3": -0.17, "C5": -0.04, "C7": -0.05, "C9": -0.11}, "work_function_eV": {"clean": 4.15, "with_it": 4.17}, "d_band_centre_of_the_bonded_atoms_when_clean_eV": -0.3, "largest_move_of_a_slab_atom_Å": 0.17, "wavenumbers_cm-1": "23i 72 77 97 119 175 197 234 281 569 584 674 693 808 816 833 873 969 1039 1049 1103 1130 1264 1307 1386 1438 3070 3075 3107 3123", "structure_Å": "Mo1 0.00 0.00 1.41; C2 -1.13 -1.74 1.87; C3 -2.04 -1.04 2.77; H4 -2.53 -0.08 2.58; C5 -2.34 -1.88 3.84; H6 -3.02 -1.65 4.66; C7 -1.67 -3.12 3.65; H8 -1.69 -3.97 4.33; C9 -0.92 -3.04 2.48; H10 -0.15 -3.76 2.17; Mo(s) -1.34 -1.60 -0.30; Mo(s) 1.63 1.32 -0.24; Mo(s) -1.32 1.33 -0.21; Mo(s) 1.57 -1.49 -0.23"}}, "run_times": ["a search for a fragment's poses with the learned potential PET-MAD (118 atoms): 953 s on 16 vCPUs (AMD EPYC).", "a search for a step's saddles with the learned potential PET-MAD, 2 runs (118 atoms): 841 to 2,762 s each on 16 vCPUs (Intel Xeon).", "rev-vdW-DF2 search for a saddle and its ends in our DFT code, with the learned potential PET-MAD choosing the steps, 2 runs (118 atoms): 3,022 to 4,009 s each on 16 vCPUs (Intel Xeon).", "rev-vdW-DF2 relaxation of a slab in our DFT code (108 atoms): 56 s on 16 vCPUs (AMD EPYC).", "rev-vdW-DF2 single point on a slab in our DFT code, with a search for lower electronic states, 3 runs (108 to 118 atoms): 31 to 1,487 s each on 16 vCPUs (AMD EPYC, Intel Xeon).", "r²SCAN+rVV10 single point on a slab in our DFT code, with a search for lower electronic states, 2 runs (108 to 118 atoms): 227 to 503 s each on 16 vCPUs (AMD EPYC).", "optB88-vdW single point on a slab in our DFT code, with a search for lower electronic states, 2 runs (108 to 118 atoms): 95 to 246 s each on 16 vCPUs (Intel Xeon).", "RPBE single point on a slab in our DFT code, with a search for lower electronic states, 2 runs (108 to 118 atoms): 122 to 249 s each on 16 vCPUs (Intel Xeon).", "searches for saddles and their ends with a learned potential, and not DFT (118 atoms): 37 s on one shared H100.", "rev-vdW-DF2 force constants of an adsorbate by finite differences in our DFT code, 2 runs (118 atoms): 795 to 880 s each on 16 vCPUs (AMD EPYC)."]}